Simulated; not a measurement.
{"material": "amorphous SiO₂/largely crystalline HfO₂ with an oxide layer of Ge", "family": "dipole layers between amorphous silica and largely crystalline hafnia", "design": {"dopant": "Ge", "codopant": null, "share": 50}, "added_cations_1e14_per_cm2": {"Ge": 7.26}, "method": "Learned potentials made this structure. NEP89 quenched the two films, and PET-MAD relaxed them, and then, with every mass set to 25 u, melted the middle of the stack at 5000 K, held it at 3200 K for 4.5 ps, cooled it to 1400 K in 9 ps and then to 100 K, and relaxed it. r²SCAN at 500 eV (PAW, Γ point, dipole correction) then relaxed it for up to 12 steps, towards 0.12 eV/Å. Atoms tagged 0 stayed where the potentials put them, and those tagged 2 moved as one body. The undoped stacks' and crystalline oxides' values were calculated beforehand in the DFT code, with the same PAW files. A threshold shift is the vacuum step of a blank, which is the same stack with a layer of HfO₂, less this stack's.", "check_against_measurements": "This method missed its check: for six elements, differences between mean shifts were 0.32 V off, where 0.25 was allowed and predicting no change gives 0.44. That supports a large change's direction, and not its size. The other quantities are unchecked. No measured shift was compared for Ge.", "limits": "There is no silicon channel, gate metal or fixed charge, and the layer was put at the interface by hand. The potentials have no explicit long-range electrostatics. PET-MAD's energies favour large dipoles more than r²SCAN's do, so it probably exaggerates differences between layers. The slab's free faces can set its gap. The melt's height is fixed by an assumed volume for each oxide, which the added thickness mostly repeats.", "note": "This is one small glass. Its step scatters from glass to glass by 0.6 to 1.2 V, depending on the layer, so only the mean of many is a prediction. A state's shares are as the DFT code divides it among the atoms, and another division would give other shares.", "zero_of_the_shifts": "The blank only adds HfO₂ to HfO₂, which should shift nothing, yet its vacuum step lies 0.26 ± 0.05 V from that of the stack with no layer, for an unknown cause. So the zero of these shifts is unsure by about that much, and those from the blank were mostly more negative than the measured ones.", "threshold_shift_of_all_cells_V": {"mean": 0.011, "standard_error": 0.078, "cells": 122, "mean_from_the_stack_with_no_layer": 0.277}, "r2SCAN": {"vacuum_step_hafnia_less_silica_eV": -0.496, "slab_gap_eV": 3.552, "highest_filled_state_shares": {"O": 0.96, "Si": 0.0, "Hf": 0.04, "Ge": 0.0}, "lowest_empty_state_shares": {"O": 0.6, "Si": 0.04, "Hf": 0.13, "Ge": 0.23}, "threshold_shift_V": -1.2, "largest_force_left_eV_per_angstrom": 0.098, "dopants": {"Ge": {"effective_coordination_number": 3.99, "oxygen_bond_angstrom": 1.757, "share_of_its_oxygens_on_Si": 0.37, "share_of_its_oxygens_on_Hf": 0.56}}, "Si_O_Si_bridges": 43, "oxygens_on_one_Si": 10, "O_O_bonds": 0}, "structure_from_the_learned_potentials": {"cell_angstrom": [10.5, 10.5, 29.0], "elements": "O O O O O Si Si O O O O O O O Si O O Si O O O Si Si Si Si O O Si O O O Si O Si O O O O O O O Si O O O Si O Si O O Si Si O O Si O Si O O Si Si O O O Si O Si O O Si O Si O O O O Hf Hf O Hf Hf O O O O O O O O Hf O O Hf Hf O Hf O Hf Hf O O O Hf O Hf Hf O Hf O Hf O O O O Hf O Hf Hf O Hf O Hf O Hf O O O O O O O O O O O O O O O Hf Hf Hf O O Ge O Ge Ge Ge O Ge O O O O O O O O Ge O Ge O O O O Ge O", "tags": "000100001100000111100001011101001111100100100110101111101101001110011110211212212211111222212122211111211222112122121222111211122212112221212112111111111111111111111111", "positions_angstrom": [[8.595, 2.858, 5.193], [7.49, 2.323, 7.503], [4.572, 2.184, 7.788], [1.643, 1.394, 11.814], [8.938, 7.068, 8.445], [7.246, 3.088, 6.094], [4.482, 1.883, 6.199], [7.182, 4.684, 6.377], [8.04, 3.799, 11.924], [3.21, 9.195, 10.629], [0.291, 10.341, 7.858], [3.583, 8.041, 5.741], [9.866, 8.601, 6.152], [5.073, 6.066, 6.306], [10.054, 2.414, 5.795], [0.242, 4.188, 11.266], [2.794, 4.886, 10.306], [4.855, 1.822, 9.376], [9.669, 1.924, 11.772], [5.875, 2.416, 5.514], [7.478, 7.368, 6.343], [3.532, 6.531, 6.345], [8.811, 2.454, 8.426], [5.127, 6.946, 12.542], [6.568, 6.095, 6.88], [8.921, 3.591, 9.543], [1.153, 5.114, 15.477], [0.4, 1.683, 12.793], [2.935, 6.519, 7.866], [6.104, 2.417, 10.295], [10.207, 0.818, 5.458], [3.209, 9.513, 6.329], [0.774, 3.025, 13.649], [10.308, 6.772, 12.676], [2.224, 9.523, 13.152], [10.326, 8.134, 13.534], [8.972, 1.114, 9.329], [2.65, 5.409, 5.532], [6.499, 6.269, 8.501], [4.976, 0.217, 9.37], [4.184, 0.282, 5.954], [2.167, 3.931, 6.073], [0.915, 5.931, 9.384], [8.343, 9.506, 7.97], [10.048, 2.59, 7.406], [8.971, 7.7, 9.993], [0.124, 0.514, 13.883], [9.527, 10.202, 8.868], [9.473, 6.835, 11.275], [0.786, 3.398, 5.369], [4.256, 4.319, 13.382], [3.488, 9.571, 12.186], [9.802, 9.116, 10.044], [5.336, 6.592, 10.988], [1.281, 5.354, 10.868], [2.064, 4.099, 7.707], [4.058, 9.403, 9.247], [4.556, 8.484, 12.827], [1.741, 9.798, 5.734], [9.354, 3.377, 11.092], [8.673, 8.107, 7.176], [3.147, 9.31, 7.931], [1.311, 6.351, 12.145], [4.003, 5.919, 13.135], [6.111, 7.23, 9.719], [3.262, 2.797, 5.668], [2.335, 5.307, 8.778], [5.103, 8.232, 9.02], [4.057, 0.605, 12.245], [3.161, 1.898, 11.758], [7.407, 7.969, 10.323], [0.245, 10.005, 6.268], [3.859, 2.739, 23.74], [7.82, 2.3, 19.499], [10.447, 2.69, 20.084], [1.417, 2.738, 23.801], [9.316, 0.889, 19.477], [2.566, 4.488, 23.375], [9.067, 7.987, 21.786], [7.678, 8.92, 17.023], [10.478, 6.237, 22.276], [9.107, 9.743, 23.736], [7.6, 5.95, 20.011], [2.219, 7.885, 15.119], [5.212, 4.53, 17.732], [5.116, 9.774, 20.204], [2.504, 4.005, 19.28], [9.107, 2.742, 23.739], [6.665, 2.74, 23.793], [2.565, 0.987, 23.374], [6.346, 0.99, 21.975], [4.877, 6.38, 20.085], [7.812, 4.489, 23.368], [4.327, 4.472, 19.575], [1.417, 9.736, 23.799], [10.48, 2.739, 22.27], [9.069, 0.996, 21.783], [6.378, 0.864, 15.07], [9.871, 0.843, 16.026], [0.59, 9.783, 15.932], [3.844, 8.795, 17.507], [6.529, 1.555, 13.208], [2.566, 7.986, 23.376], [8.603, 4.44, 17.725], [1.719, 2.282, 18.73], [5.228, 6.24, 22.266], [6.342, 4.49, 21.977], [7.813, 7.989, 23.368], [8.786, 0.043, 17.593], [6.197, 1.037, 19.616], [3.819, 0.99, 21.789], [0.502, 7.228, 17.347], [6.666, 6.24, 23.792], [3.859, 9.742, 23.746], [0.371, 7.838, 19.244], [3.817, 7.994, 21.789], [4.162, 8.192, 19.426], [7.816, 0.99, 23.366], [1.094, 0.989, 21.985], [10.481, 9.737, 22.27], [10.326, 6.062, 20.075], [8.92, 4.557, 19.683], [5.172, 2.753, 20.147], [5.228, 2.739, 22.267], [6.313, 8.194, 18.36], [3.1, 6.045, 17.028], [6.923, 2.393, 16.171], [1.092, 4.49, 21.989], [1.419, 6.237, 23.807], [3.862, 6.24, 23.743], [7.671, 10.135, 19.915], [6.667, 9.74, 23.794], [9.411, 3.174, 15.418], [10.481, 9.745, 20.077], [9.064, 4.495, 21.784], [3.815, 4.494, 21.786], [9.107, 6.239, 23.748], [8.16, 7.456, 15.77], [1.094, 7.984, 21.987], [4.174, 8.717, 15.693], [5.228, 9.74, 22.271], [7.511, 7.937, 19.944], [0.064, 1.696, 17.745], [6.344, 7.991, 21.977], [1.632, 6.615, 16.254], [5.464, 0.892, 17.762], [6.93, 6.58, 14.973], [4.469, 5.196, 16.345], [0.952, 9.238, 14.309], [7.149, 4.875, 15.195], [10.486, 4.292, 14.515], [3.524, 2.228, 10.22], [2.854, 2.45, 17.028], [5.256, 6.737, 15.703], [5.664, 4.123, 12.656], [2.814, 0.598, 18.747], [2.283, 7.835, 19.488], [8.869, 8.056, 18.542], [6.1, 9.318, 15.649], [7.932, 3.78, 16.3], [8.178, 0.133, 15.212], [3.758, 0.963, 17.27], [4.023, 0.288, 15.597], [4.244, 4.115, 14.995], [6.567, 6.92, 13.306], [3.304, 3.192, 12.722], [6.586, 2.819, 11.989], [9.688, 5.557, 13.594]]}, "structure_after_r2SCAN": {"cell_angstrom": [10.5, 10.5, 29.0], "elements": "O O O O O Si Si O O O O O O O Si O O Si O O O Si Si Si Si O O Si O O O Si O Si O O O O O O O Si O O O Si O Si O O Si Si O O Si O Si O O Si Si O O O Si O Si O O Si O Si O O O O Hf Hf O Hf Hf O O O O O O O O Hf O O Hf Hf O Hf O Hf Hf O O O Hf O Hf Hf O Hf O Hf O O O O Hf O Hf Hf O Hf O Hf O Hf O O O O O O O O O O O O O O O Hf Hf Hf O O Ge O Ge Ge Ge O Ge O O O O O O O O Ge O Ge O O O O Ge O", "tags": "000100001100000111100001011101001111100100100110101111101101001110011110211212212211111222212122211111211222112122121222111211122212112221212112111111111111111111111111", "positions_angstrom": [[8.595, 2.858, 5.193], [7.49, 2.323, 7.503], [4.572, 2.184, 7.788], [1.507, 1.393, 11.67], [8.938, 7.068, 8.445], [7.246, 3.088, 6.094], [4.482, 1.883, 6.199], [7.182, 4.684, 6.377], [7.948, 3.885, 11.874], [3.222, 9.12, 10.562], [0.291, 10.341, 7.858], [3.583, 8.041, 5.741], [9.866, 8.601, 6.152], [5.073, 6.066, 6.306], [10.054, 2.414, 5.795], [0.195, 4.184, 11.228], [2.758, 4.885, 10.311], [4.825, 1.835, 9.367], [9.526, 1.971, 11.719], [5.875, 2.416, 5.514], [7.478, 7.368, 6.343], [3.532, 6.531, 6.345], [8.811, 2.454, 8.426], [4.973, 6.971, 12.44], [6.568, 6.095, 6.88], [8.866, 3.624, 9.506], [1.094, 5.032, 15.396], [0.279, 1.649, 12.683], [2.935, 6.519, 7.866], [6.075, 2.464, 10.226], [10.207, 0.818, 5.458], [3.209, 9.513, 6.329], [0.694, 2.93, 13.605], [10.215, 6.732, 12.62], [2.03, 9.478, 12.986], [10.147, 8.11, 13.431], [8.977, 1.116, 9.321], [2.65, 5.409, 5.532], [6.499, 6.269, 8.501], [4.962, 0.237, 9.406], [4.184, 0.282, 5.954], [2.167, 3.931, 6.073], [0.898, 5.929, 9.344], [8.343, 9.506, 7.97], [10.048, 2.59, 7.406], [8.934, 7.704, 9.981], [-0.054, 0.44, 13.697], [9.527, 10.202, 8.868], [9.409, 6.764, 11.205], [0.786, 3.398, 5.369], [4.119, 4.339, 13.234], [3.355, 9.556, 12.118], [9.781, 9.112, 10.046], [5.16, 6.723, 10.864], [1.231, 5.356, 10.837], [2.064, 4.099, 7.707], [4.09, 9.408, 9.214], [4.398, 8.49, 12.84], [1.741, 9.798, 5.734], [9.268, 3.438, 11.064], [8.673, 8.107, 7.176], [3.147, 9.31, 7.931], [1.235, 6.355, 12.109], [3.845, 5.936, 12.996], [6.084, 7.282, 9.665], [3.262, 2.797, 5.668], [2.335, 5.307, 8.778], [5.194, 8.321, 8.865], [3.902, 0.589, 12.195], [3.034, 1.888, 11.683], [7.374, 7.983, 10.316], [0.245, 10.005, 6.268], [3.628, 2.794, 23.47], [7.594, 2.344, 19.212], [10.236, 2.753, 19.825], [1.186, 2.793, 23.53], [9.1, 0.948, 19.234], [2.335, 4.542, 23.105], [8.836, 8.042, 21.516], [7.508, 8.949, 16.79], [10.247, 6.292, 22.006], [8.876, 9.798, 23.466], [7.39, 6.004, 19.747], [2.023, 7.839, 14.949], [5.093, 4.539, 17.536], [4.904, 9.82, 19.926], [2.302, 4.041, 18.977], [8.876, 2.797, 23.469], [6.434, 2.795, 23.523], [2.334, 1.042, 23.104], [6.115, 1.045, 21.705], [4.663, 6.438, 19.813], [7.581, 4.544, 23.097], [4.111, 4.522, 19.334], [1.186, 9.791, 23.529], [10.249, 2.794, 22.0], [8.838, 1.051, 21.512], [6.168, 0.888, 14.965], [9.679, 0.856, 15.823], [0.441, 9.807, 15.796], [3.638, 8.865, 17.237], [6.362, 1.651, 13.126], [2.335, 8.041, 23.106], [8.474, 4.538, 17.463], [1.531, 2.295, 18.493], [4.997, 6.295, 21.996], [6.111, 4.545, 21.706], [7.582, 8.044, 23.098], [8.631, 0.063, 17.377], [5.97, 1.088, 19.336], [3.588, 1.045, 21.518], [0.272, 7.181, 17.14], [6.435, 6.295, 23.522], [3.628, 9.797, 23.476], [0.143, 7.897, 19.021], [3.586, 8.049, 21.519], [3.938, 8.242, 19.151], [7.584, 1.045, 23.096], [0.863, 1.044, 21.714], [10.25, 9.792, 21.999], [10.121, 6.114, 19.83], [8.725, 4.627, 19.433], [4.934, 2.789, 19.875], [4.997, 2.794, 21.997], [6.102, 8.237, 18.085], [2.99, 6.092, 16.89], [6.791, 2.409, 16.035], [0.861, 4.545, 21.719], [1.188, 6.292, 23.537], [3.631, 6.295, 23.473], [7.445, 10.194, 19.639], [6.436, 9.795, 23.524], [9.248, 3.148, 15.236], [10.27, 9.814, 19.822], [8.833, 4.55, 21.514], [3.584, 4.548, 21.516], [8.876, 6.294, 23.478], [8.018, 7.472, 15.562], [0.863, 8.039, 21.717], [4.002, 8.73, 15.431], [4.997, 9.795, 22.0], [7.258, 7.982, 19.692], [-0.121, 1.736, 17.508], [6.113, 8.046, 21.707], [1.482, 6.59, 16.131], [5.257, 0.913, 17.445], [6.794, 6.577, 14.794], [4.34, 5.23, 16.172], [0.787, 9.205, 14.191], [6.997, 4.868, 14.964], [10.416, 4.231, 14.435], [3.469, 2.228, 10.168], [2.631, 2.431, 16.76], [5.118, 6.751, 15.505], [5.498, 4.192, 12.442], [2.622, 0.601, 18.505], [2.061, 7.885, 19.166], [8.656, 8.104, 18.32], [5.914, 9.324, 15.442], [7.777, 3.802, 16.098], [7.967, 0.131, 15.045], [3.528, 0.939, 17.001], [3.821, 0.294, 15.313], [4.131, 4.13, 14.839], [6.437, 6.922, 13.131], [3.161, 3.184, 12.636], [6.5, 2.893, 11.915], [9.624, 5.506, 13.526]]}, "run_times": ["melt and quench of 2 cells with the learned potential PET-MAD, 64 runs (168 atoms): 2,081 to 5,471 s each on 4 vCPUs (AMD EPYC, Intel Xeon).", "r²SCAN relaxation, 127 runs (168 atoms): 105 to 749 s each on 16 vCPUs (AMD EPYC, Intel Xeon).", "HSE06 single point, 4 runs (168 atoms): 431 to 1,491 s each on 16 vCPUs (AMD EPYC, Intel Xeon)."]}